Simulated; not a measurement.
{"formula": "IrPt3Ge4", "space_group": "Pm", "property": "relaxed structure and formation energy", "method": {"name": "r²SCAN", "program": "our DFT code", "known_error": "On alloys and other crystals with few anions or none in our tests, it missed measured formation enthalpies by 0.05 eV per atom and volumes by 1.5% on average. Its competing phases and elements may have used any of our builds. Put on one zero, their energies agreed within 0.13 meV per atom in nine of ten, but about one magnetic run in fifty ended in another state."}, "notes": ["A learned potential took the relaxation's first steps, and DFT finished it. No distortion of lower symmetry was looked for, except any that an order of spins or orbitals brings, so the crystal may be unstable against one.", "The values with spin–orbit coupling rest on a further run, with no atom moved. All the others leave it out. In our tests on six compounds, our DFT code and VASP differed by 0.01 eV per atom on average in the coupling's effect on the formation energy.", "The hull is built from a list of measured and predicted phases of these elements, in the same method. Most of those were relaxed by a learned potential and then loosely by DFT, which in a few left the potential's cell as it was.", "In our tests the cohesive energies of 22 transition metals missed by 0.4 eV per atom on average, and a compound carries its elements' errors in proportion.", "The states at the Fermi level are averaged over about 0.1 eV.", "A label such as Pt1 counts that element's sites, in the structure's order.", "The formation energy is relative to fcc Ir, fcc Pt and diamond Ge.", "Our list of phases has no other structure of this formula, so none was compared."], "values": {"formation_energy_eV_per_atom": -0.461, "energy_above_hull_meV_per_atom": 2, "cohesive_energy_eV_per_atom": 5.42, "band_gap_eV": 0.0, "states_at_fermi_level_per_eV_per_atom": 0.27, "unenhanced_sommerfeld_coefficient_mJ_per_K2_per_mol_of_atoms": 0.63, "density_g_per_cm3": 13.76, "volume_Å3_per_atom": 16.11, "magnetic_order": "none", "formation_energy_with_spin_orbit_eV_per_atom": -0.431, "band_gap_with_spin_orbit_eV": 0.0, "states_at_fermi_level_with_spin_orbit_per_eV_per_atom": 0.28, "dimensions_of_bonding": 3, "is_polar": true, "nearest_neighbours_Å": {"Ir–Ge": 2.45, "Pt–Ge": 2.45}, "neighbours": {"Ir": "6 Ge at 2.45 to 2.61 Å and 4 Pt (1 at 2.89, 1 at 2.91 and 2 at 3.03 Å)", "Pt1 and Pt3": "6 Ge at 2.45 to 2.67 Å, 2 Ir at 2.89 to 3.03 Å and 2 Pt at 2.90 to 3.03 Å", "Pt2": "6 Ge (1 at 2.49, 2 at 2.53 and 3 at 2.70 Å) and 4 Pt (1 at 2.90, 1 at 2.91 and 2 at 3.03 Å)", "Ge1": "1 Ir at 2.45 Å and 5 Pt (2 at 2.53, 1 at 2.62 and 2 at 2.65 Å)", "Ge2": "5 Pt (1 at 2.48, 2 at 2.52 and 2 at 2.70 Å), 1 Ir at 2.60 Å and 2 Ge at 2.95 Å", "Ge3": "2 Ir at 2.48 Å, 4 Pt (1 at 2.49 and 3 at 2.67 Å) and 2 Ge at 2.95 Å", "Ge4": "4 Pt (1 at 2.45, 2 at 2.52 and 1 at 2.70 Å) and 2 Ir at 2.61 Å"}, "shortest_distances_of_other_pairs_Å": {"Ir–Ir": 3.71}, "lowest_mixture_of_other_formulas": [{"formula": "PtGe", "space_group": "Pnma", "share_of_atoms": 0.5, "formation_energy_eV_per_atom": -0.471, "structure_is_from": "the Materials Project"}, {"formula": "IrPtGe2", "space_group": "Pmc2_1", "share_of_atoms": 0.5, "formation_energy_eV_per_atom": -0.457, "structure_is_from": "OQMD"}], "energy_above_that_mixture_meV_per_atom": 2}, "structure": {"cell": {"a": 5.643, "b": 3.709, "c": 6.16, "beta": 90.23}, "sites": [["Ir", "1a", 0, 0, 0], ["Pt", "1a", 0.4981, 0, 0.109], ["Pt", "1b", 0.4919, 0.5, 0.4981], ["Pt", "1b", 0.9935, 0.5, 0.6119], ["Ge", "1a", 0.308, 0, 0.7198], ["Ge", "1a", 0.8166, 0, 0.3867], ["Ge", "1b", 0.1767, 0.5, 0.2136], ["Ge", "1b", 0.6929, 0.5, 0.8973]], "relaxed_in": "r²SCAN", "before_relaxation": {"source": "a calculated one from the Open Quantum Materials Database", "space_group": "Pm", "cell": {"a": 5.72, "b": 3.72, "c": 6.209, "beta": 90.27}, "sites": [["Ir", "1a", 0, 0, 0], ["Pt", "1a", 0.4974, 0, 0.1119], ["Pt", "1b", 0.4954, 0.5, 0.4996], ["Pt", "1b", 0.9971, 0.5, 0.6126], ["Ge", "1a", 0.3108, 0, 0.7224], ["Ge", "1a", 0.818, 0, 0.3869], ["Ge", "1b", 0.1779, 0.5, 0.2159], ["Ge", "1b", 0.6943, 0.5, 0.8976]]}}, "notes_on_the_results": {"notes": ["The relaxed crystal is itself among the listed phases, one from OQMD.", "No lower state came from starting with parallel or opposed spins."]}, "run_times": {"relaxation_and_ground_state": ["The learned potential PET-MAD, first guess at the structure, which DFT may not use (8 atoms): 10 s on 4 vCPUs (AMD EPYC).", "Our DFT code, r²SCAN single point, 7 runs (8 atoms): from 13 s (240 k-points, light settings) to 29 s (240 k-points, spin-polarised, light settings) on 4 vCPUs (AMD EPYC), summing to 2.5 min.", "Our DFT code, r²SCAN single point, 6 runs: from 17 s (8 atoms, 700 k-points) to 27 s (16 atoms, 144 k-points, spin-polarised, light settings) on 16 vCPUs (AMD EPYC), summing to 2.1 min.", "Our DFT code, r²SCAN relaxation (8 atoms, 280 k-points, 7 steps): 16 s on 16 vCPUs (AMD EPYC).", "Our DFT code, r²SCAN single point with band energies (8 atoms, 350 k-points, bands at 454 k-points): 20 s on 16 vCPUs (AMD EPYC).", "Our DFT code, r²SCAN single point with density of states (8 atoms, 160 k-points, 1,280-point k-mesh for the density of states): 10 s on 16 vCPUs (AMD EPYC).", "Our DFT code, r²SCAN+SOC single point with density of states (8 atoms, 160 k-points, 1,280-point k-mesh for the density of states): 49 s on 16 vCPUs (AMD EPYC).", "Together these used 69 vCPU-minutes."]}}